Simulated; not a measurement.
{"formula": "CaNiGe", "space_group": "P4/nmm", "property": "surface energy and work function", "of": {"face": "(0 0 1)", "termination": "Ca, with Ge at 0.90 Å beneath it as cut"}, "method": {"name": "r²SCAN on a slab", "program": "dft", "known_error": "In our r²SCAN tests, work functions were 0.2 eV too low on average and up to 0.7 (37 faces of 16 crystals), and five elements' mean surface energies within 21% of measurement; compounds' are untested."}, "notes": ["The surface stress is rough: in our test on one face of a metal, it went from 0.8 to 1.9 N/m with the mesh and the thickness.", "The cut breaks 23.1 Ca–Ca (3.78 Å) and 11.6 Ca–Ge (3.28 Å) bonds per nm², for the two new faces together.", "The slab is bare and stoichiometric. A learned potential (PET-OMat) chose its cut and starting positions, from which r²SCAN relaxed it. A reconstruction may have been missed, and no other thickness was tried.", "The remaining notes are on the crystal's structure and ground state.", "A real form can lie above another if it is made at high pressure or temperature. DFT can also misrank two forms, as r²SCAN puts rutile above anatase, and hcp Co above bcc."], "structure": {"origin_choice": 2, "cell": {"a": 4.16, "c": 6.609}, "sites": [["Ca", "2c", 0.25, 0.25, 0.3203], ["Ni", "2a", 0.75, 0.25, 0], ["Ge", "2c", 0.25, 0.25, 0.816]], "relaxed_in": "r²SCAN", "starting_structure": "a calculated one from the Materials Project", "slab": {"atoms": 12, "thickness_A": 13.2, "surface_cell": {"a": 4.16, "b": 4.16, "gamma": 90.0}}}, "values": {"surface_energy_J_per_m2": 0.51, "work_function_eV": 2.13, "tensile_surface_stress_averaged_over_directions_N_per_m": 0.8, "outer_atoms_move_out_from_slab_middle_A": {"Ca": -0.03}}, "ground_state": {"method": "r²SCAN", "program": "dft", "energy_above_hull_meV_per_atom": 22, "magnetic_order": "none"}, "notes_on_the_results": {"notes": ["The remaining notes are on the crystal's structure and ground state.", "The crystal lies 22 meV per atom above another structure of this formula, one from Alexandria in space group P2_1/c."]}, "run_times": {"this_property": ["The learned potential PET-OMat, first guess at the structure, which DFT may not use (6 atoms): 11 s on 4 vCPUs (AMD EPYC).", "The learned potential PET-OMat, screening and relaxations of candidate slabs, 3 runs (at most 112 atoms): from 29 s (1 face) to 1.9 min (12 faces) on 16 vCPUs, summing to 3.0 min.", "r²SCAN relaxation in a fixed cell, 4 runs (cell with vacuum): from 11 s (12 atoms, 81 k-points, 4 steps) to 2.6 min (48 atoms, 27 k-points, 5 steps) on 16 vCPUs (AMD EPYC), summing to 4.3 min.", "r²SCAN single point, 4 runs: from 20 s (6 atoms, 1,690 k-points) to 47 s (6 atoms, 1,729 k-points) on 4 vCPUs (AMD EPYC), summing to 2.1 min.", "r²SCAN single point, 4 runs: from 21 s (12 atoms, 1,040 k-points) to 3.2 min (48 atoms, 65 k-points, cell with vacuum) on 16 vCPUs (AMD EPYC), summing to 4.7 min.", "Together these used 3.3 vCPU-hours.", "These runs were for 4 cuts of its faces together."]}}